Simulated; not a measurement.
{"formula": "In3AsSe3", "space_group": "Pmn2_1", "property": "effective masses", "method": {"name": "r²SCAN+rVV10 without spin–orbit coupling or phonons, as the bare bands' conductivity masses, averaged over each edge's carriers at 300 K", "program": "The DFT code and BoltzTraP2 26.3.1"}, "notes": ["A carrier's mass is the harmonic mean over directions.", "The distance to the next band is the least at one k-point, among the states within 0.1 eV of the edge.", "Values are capped at 50 mₑ. A heavier mass is only rough, and the interpolation's noise can make it far too light."], "caution": "Some of these results are doubtful; see the notes after them.", "structure": {"cell": {"a": 4.159, "b": 16.59, "c": 5.913}, "sites": [["In", "2a", 0, 0.0657, 0], ["In", "2a", 0, 0.3004, 0.0016], ["In", "2a", 0, 0.566, 0.0095], ["As", "2a", 0, 0.433, 0.2455], ["Se", "2a", 0, 0.1826, 0.2727], ["Se", "2a", 0, 0.7041, 0.2231], ["Se", "2a", 0, 0.9282, 0.2207]], "relaxed_in": "r²SCAN+rVV10", "starting_structure": "a calculated one from the Alexandria database"}, "values": {"electron_mass_mₑ": 0.12, "electron_masses_by_direction_mₑ": {"along a": 0.1, "along c": 0.13, "along b": 0.13}, "electron_density_of_states_mass_mₑ": 0.11, "effective_density_of_conduction_states_at_300_K_per_cm3": 9.2e+17, "conduction_bottom_at": "Γ", "distance_to_the_next_conduction_band_eV": 1.09, "hole_mass_mₑ": 0.97, "hole_masses_by_direction_mₑ": {"along a": 0.39, "along c": 2.1, "along b": "over 50"}, "hole_density_of_states_mass_mₑ": 1.9, "effective_density_of_valence_states_at_300_K_per_cm3": 6.3e+19, "valence_top_at": "Γ", "distance_to_the_next_valence_band_eV": 0.04}, "ground_state": {"method": "r²SCAN+rVV10", "program": "dft", "energy_above_hull_meV_per_atom": 18, "magnetic_order": "none"}, "notes_on_the_results": {"notes": ["Holes, whose edge lies at Γ: 0.39 mₑ along a, 2.09 along c and 330 along b, with a harmonic mean of 0.97. Their density-of-states mass, with all bands and valleys, is 1.85 mₑ. At the edge's own wavevector, the next band lies 0.04 eV lower. Among the states within 0.1 eV of the edge, that vertical distance is no smaller.", "The gap of these bands, 0.52 eV, is well under HSE06's with spin–orbit coupling, 1.01, so a light band's mass is probably too light.", "The remaining notes are on the crystal's structure and ground state.", "At its size, the gap in r²SCAN+rVV10 is typically 20 to 40% too narrow, by our tests, and can be under half the real one."], "on_the_method": {"known_error": "These bands' gap is far from HSE06's, which our tests don't cover, and a light band's mass can then be off by a factor of two or more."}}, "run_times": {"this_property": ["r²SCAN+rVV10 single point with band energies, 6 runs (14 atoms, 72 k-points): from 21 s (bands at 36 k-points) to 78 s (bands at 320 k-points) on 16 vCPUs (AMD EPYC), summing to 4.9 min.", "r²SCAN+rVV10 single point with band energies (14 atoms, 72 k-points, bands at 1 k-point): 34 s on 4 vCPUs (AMD EPYC).", "BoltzTraP2, band interpolation and Boltzmann transport (14 atoms, 4 bands, 439 irreducible k-points): 9 s on 4 vCPUs (AMD EPYC).", "Together these used 81 vCPU-minutes."]}}